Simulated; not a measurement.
{"formula": "In5Ga4Bi2", "space_group": "C2/m", "property": "relaxed structure and formation energy", "method": {"name": "r²SCAN", "program": "dft", "known_error": "On alloys and other crystals with few anions or none in our tests, it missed measured formation enthalpies by 0.05 eV per atom and volumes by 1.5% on average. Its competing phases and elements may have used any of our builds. Put on one zero, their energies agreed within 0.13 meV per atom in nine of ten, but about one magnetic run in fifty ended in another state."}, "notes": ["DFT took every step of the relaxation. No distortion of lower symmetry was looked for, except any that an order of spins or orbitals brings, so the crystal may be unstable against one.", "The hull is built from a list of measured and predicted phases of these elements, in the same method. Most of those were relaxed by a learned potential and then loosely by DFT, which in a few left the potential's cell as it was.", "Without spin–orbit coupling, which lowers free atoms of Tl, Pb, Bi and Po, the cohesive energy is too high.", "The states at the Fermi level are averaged over about 0.1 eV.", "A label such as In1 counts that element's sites, in the structure's order.", "The formation energy is relative to tetragonal In, α-Ga and rhombohedral Bi.", "Our list of phases has no other structure of this formula, so none was compared."], "caution": "Some of these results are doubtful; see the notes after them.", "structure": {"cell": {"a": 24.545, "b": 4.409, "c": 5.334, "beta": 92.28}, "sites": [["In", "2a", 0, 0, 0], ["In", "4i", 0.3118, 0, 0.5659], ["In", "4i", 0.3951, 0, 0.0159], ["Ga", "4i", 0.0833, 0, 0.6214], ["Ga", "4i", 0.4516, 0, 0.5758], ["Bi", "4i", 0.1973, 0, 0.8534]], "relaxed_in": "r²SCAN", "before_relaxation": {"source": "a calculated one from the Alexandria database", "space_group": "C2/m", "cell": {"a": 22.744, "b": 4.254, "c": 6.126, "beta": 95.6}, "sites": [["In", "2a", 0, 0, 0], ["In", "4i", 0.3256, 0, 0.557], ["In", "4i", 0.3904, 0, 0.0505], ["Ga", "4i", 0.0708, 0, 0.5963], ["Ga", "4i", 0.4623, 0, 0.6644], ["Bi", "4i", 0.2121, 0, 0.8312]]}}, "values": {"formation_energy_eV_per_atom": 0.07, "energy_above_hull_meV_per_atom": 106, "cohesive_energy_eV_per_atom": 2.47, "band_gap_eV": 0.0, "states_at_fermi_level_per_eV_per_atom": 0.34, "unenhanced_sommerfeld_coefficient_mJ_per_K2_per_mol_of_atoms": 0.8, "density_g_per_cm3": 7.32, "volume_Å3_per_atom": 26.22, "magnetic_order": "none", "formation_energy_with_spin_orbit_eV_per_atom": 0.071, "band_gap_with_spin_orbit_eV": 0.0, "states_at_fermi_level_with_spin_orbit_per_eV_per_atom": 0.36, "dimensions_of_bonding": 3, "is_polar": false, "nearest_neighbours_Å": {"Ga–Ga": 2.54, "In–Ga": 2.77, "Ga–Bi": 3.01, "In–In": 3.09}, "neighbours": {"In1": "6 Ga (2 at 2.93 and 4 at 3.34 Å, the nearest two 180° apart) and 4 In at 3.39 Å", "In2": "2 In at 3.09 and 3.64 Å, 3 Bi (2 at 3.14 and 1 at 3.26 Å) and 3 Ga (1 at 3.43 and 2 at 3.56 Å)", "In3": "4 Ga (1 at 2.77, 2 at 2.97 and 1 at 3.24 Å), 4 In (1 at 3.09, 2 at 3.39 and 1 at 3.64 Å) and 2 Bi at 3.26 Å", "Ga1": "2 Ga at 2.57 Å (118° apart), 3 In (1 at 2.93 and 2 at 2.97 Å) and 1 Bi at 3.01 Å", "Ga2": "3 Ga (1 at 2.54 and 2 at 2.57 Å) and 5 In (1 at 2.77 and 4 at 3.24 to 3.43 Å)", "Bi": "1 Ga at 3.01 Å and 5 In (2 at 3.14 and 3 at 3.26 Å)"}, "shortest_distances_of_other_pairs_Å": {"Bi–Bi": 3.7}, "lowest_mixture_of_other_formulas": [{"formula": "InBi", "space_group": "F-43m", "share_of_atoms": 0.364, "formation_energy_eV_per_atom": -0.087, "structure_is_from": "the Materials Project"}, {"formula": "Ga", "share_of_atoms": 0.364}, {"formula": "In", "space_group": "Cmce", "share_of_atoms": 0.273, "formation_energy_eV_per_atom": -0.019, "lies_below_the_elements_reference": true, "structure_is_by_analogy": true}], "energy_above_that_mixture_meV_per_atom": 106, "lower_form_from_a_second_start": {"space_group": "C2/m", "cell": {"a": 28.015, "b": 4.284, "c": 4.835, "beta": 100.11}, "sites": [["In", "2a", 0, 0, 0], ["In", "4i", 0.2938, 0, 0.6212], ["In", "4i", 0.3969, 0, -0.0688], ["Ga", "4i", 0.0871, 0, 0.6596], ["Ga", "4i", 0.4564, 0, 0.5256], ["Bi", "4i", 0.1888, 0, 0.8418]]}}, "notes_on_the_results": {"notes": ["The values with spin–orbit coupling rest on a further run, with no atom moved. All the others leave it out. The coupling's change in the states at the Fermi level is only rough, above all near a band's edge, since its tetrahedra aren't corrected for the bands' curvature.", "The crystal's relaxation moved far from the starting structure.", "Started from a learned potential's guess instead, DFT relaxes the crystal into another form, with space group C2/m and 25.96 Å³ per atom, which is 7 meV per atom lower, and which the energy above the hull doesn't count.", "Neighbours in that form: In1 has 6 Ga (2 at 3.17 and 4 at 3.22 Å) and 4 In at 3.56 Å. In2 has 3 In (1 at 3.01 and 2 at 3.31 Å) and 5 Bi (2 at 3.20, 1 at 3.30 and 2 at 3.33 Å). In3 has 4 Ga (1 at 2.79, 2 at 2.90 and 1 at 3.06 Å), 3 In (1 at 3.01 and 2 at 3.56 Å) and 2 Bi at 3.53 Å. Ga1 has 2 Ga at 2.55 Å (114° apart), 1 Bi at 2.83 Å and 3 In (2 at 2.90 and 1 at 3.17 Å). Ga2 has 3 Ga (1 at 2.50 and 2 at 2.55 Å) and 4 In (1 at 2.79, 1 at 3.06 and 2 at 3.22 Å). Bi has 1 Ga at 2.83 Å and 7 In at 3.20 to 3.53 Å.", "The other values and the later notes are of the crystal, and not of that form.", "The InBi in the mixture lies 63 meV per atom below a measured form, which is in space group P4/nmm (COD 9008957).", "No moments survive from a start with parallel spins."]}, "run_times": {"relaxation_and_ground_state": ["The learned potential PET-MAD, first guess at the structure, which DFT may not use (11 atoms): 14 s on 4 vCPUs (AMD EPYC).", "r²SCAN single point, 4 runs (11 atoms): from 8 s (120 k-points, light settings) to 20 s (35 k-points, spin-polarised) on 4 vCPUs (AMD EPYC), summing to 63 s.", "r²SCAN single point, 3 runs (11 atoms): from 7 s (128 k-points, spin-polarised, light settings) to 12 s (405 k-points) on 16 vCPUs (AMD EPYC), summing to 27 s.", "r²SCAN relaxation, 6 runs (11 atoms): from 6 s (60 k-points, 6 steps) to 46 s (160 k-points, 14 steps) on 16 vCPUs, summing to 2.7 min.", "r²SCAN single point with band energies (11 atoms, 160 k-points, bands at 214 k-points): 17 s on 16 vCPUs (AMD EPYC).", "r²SCAN single point with density of states (11 atoms, 100 k-points, 800-point k-mesh for the density of states): 14 s on 16 vCPUs (AMD EPYC).", "r²SCAN+SOC single point with density of states (11 atoms, 100 k-points, 800-point k-mesh for the density of states): 43 s on 16 vCPUs (AMD EPYC).", "Together these used 75 vCPU-minutes."]}}